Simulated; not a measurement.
{"material": "amorphous SiO₂/largely crystalline HfO₂ with an oxide layer of 50% Dy and 50% Gd, at 3.6×10¹⁴ cations/cm²", "family": "thinner and thicker dipole layers between amorphous silica and largely crystalline hafnia", "design": {"dopant": "Dy", "codopant": "Gd", "share": 50, "cations": 4}, "added_cations_1e14_per_cm2": {"Dy": 1.81, "Gd": 1.81}, "method": "Learned potentials made this structure. NEP89 quenched the two films, and PET-MAD relaxed them, and then, with every mass set to 25 u, melted the middle of the stack at 5000 K, held it at 3200 K for 4.5 ps, cooled it to 1400 K in 9 ps and then to 100 K, and relaxed it. r²SCAN in VASP at 420 eV (PAW, Γ point, dipole correction) then relaxed it for up to 12 steps, towards 0.12 eV/Å. Atoms tagged 0 stayed where the potentials put them, and those tagged 2 moved as one body. A threshold shift is the vacuum step of a blank, which is the same stack with a layer of HfO₂, less this stack's. The learned potential is poor for open 4f shells, so it melted Y in place of Dy, and only the DFT relaxation tells the two apart. There Dy is trivalent, with its 4f electrons held in the core, so their levels are left out of the gap. The learned potential is poor for open 4f shells, so it melted Y in place of Gd, and only the DFT relaxation tells the two apart. There Gd is trivalent, with its 4f electrons held in the core, so their levels are left out of the gap. Our DFT code has no PAW file of Eu, Gd or Yb with 4f in the core, so VASP calculated these cells. The undoped ones are our DFT code's. The blank's layer has as many cations as this one. What HSE06 adds to the blank is taken from a blank with eight. No cell was tested for whether bonds still join the silica to the hafnia.", "check_against_measurements": "At this dose the method failed its check. With La, Al and Y, mean shifts from the blank were 0.165 V off, where predicting no shift gives 0.166, though the three came out in the measured order. From the stack with no layer, which wasn't the check's zero, they were 0.05 V off. The measured values were interpolated or scaled from other doses, and the other elements and quantities are unchecked at this one. Measured with Dy alone, in other stacks: about −0.25 V from a 1 nm cap, of which an unknown share reached the interface (Van Elshocht et al., Journal of Vacuum Science and Technology B 27, 209, 2009). Measured with Gd alone, in other stacks: about −0.35 V from a cap of unknown dose, though +0.11 V without the gate's silicon overlayer (Caraveo-Frescas et al., Applied Physics Letters, 2012).", "limits": "There is no silicon channel, gate metal or fixed charge, and the layer was put at the interface by hand. The potentials have no explicit long-range electrostatics. PET-MAD's energies favour large dipoles more than r²SCAN's do, so it probably exaggerates differences between layers. The slab's free faces can set its gap. The melt's height is fixed by an assumed volume for each oxide, which the added thickness mostly repeats.", "note": "This is one small glass. Its step scatters from glass to glass by 0.6 to 1.2 V, depending on the layer, so only the mean of many is a prediction. A state's shares are of its weight inside VASP's PAW spheres, and another division would give other shares.", "caution": "Some of these results are doubtful; see the notes after them.", "zero_of_the_shifts": "The blank only adds HfO₂ to HfO₂, which should shift nothing, yet its vacuum step lies 0.21 ± 0.05 V from that of the stack with no layer, for an unknown cause. So the zero of these shifts is unsure by about that much, and those from the blank were mostly more negative than the measured ones.", "threshold_shift_of_all_cells_V": {"mean": -0.305, "standard_error": 0.072, "cells": 127, "mean_from_the_stack_with_no_layer": -0.09}, "r2SCAN": {"vacuum_step_hafnia_less_silica_eV": -0.819, "slab_gap_eV": 4.404, "highest_filled_state_shares": {"Si": 0.0, "O": 0.92, "Hf": 0.06, "Dy": 0.01, "Gd": 0.01}, "lowest_empty_state_shares": {"Si": 0.0, "O": 0.14, "Hf": 0.86, "Dy": 0.0, "Gd": 0.0}, "threshold_shift_V": 0.13, "largest_force_left_eV_per_angstrom": 1.363, "dopants": {"Dy": {"effective_coordination_number": 5.08, "oxygen_bond_angstrom": 2.242, "share_of_its_oxygens_on_Si": 0.3, "share_of_its_oxygens_on_Hf": 0.7}, "Gd": {"effective_coordination_number": 4.76, "oxygen_bond_angstrom": 2.267, "share_of_its_oxygens_on_Si": 0.62, "share_of_its_oxygens_on_Hf": 0.38}}, "Si_O_Si_bridges": 43, "oxygens_on_one_Si": 10, "O_O_bonds": 0}, "structure_from_the_learned_potentials": {"cell_angstrom": [10.5, 10.5, 28.0], "elements": "Si O O O O O O O O O Si O Si O O Si Si Si O O O O Si O O O O O Si O O Si O O O Si Si O O O O O O O O Si O Si O O Si Si Si O Si Si Si Si O O Si O O Si O O O Si O O Si O O O Hf Hf Hf O O Hf Hf O O O O Hf O O O Hf O O Hf O O O Hf O O Hf Hf Hf O Hf O O O O Hf O Hf O O O Hf Hf O O O O Hf O Hf O Hf O O O O Hf O O O O O O O Hf O O O O Hf Hf Dy O O Dy Gd Gd O O O O", "tags": "1011111110001011000010010010010011111100010010001011111110001100110001112112111111112222111212121212212112212222211121222121221212221121112112221111111111", "positions_angstrom": [[6.904, 4.098, 12.205], [1.604, 3.578, 8.643], [8.875, 1.53, 9.904], [5.779, 3.64, 11.12], [7.57, 5.522, 11.887], [8.137, 9.601, 9.745], [4.827, 2.618, 15.69], [3.974, 6.324, 10.743], [5.618, 9.608, 10.577], [5.848, 6.997, 9.006], [1.526, 3.075, 7.11], [8.261, 9.441, 5.379], [8.645, 1.525, 11.517], [1.726, 1.472, 7.045], [9.93, 6.823, 11.834], [2.165, 8.67, 9.141], [8.939, 3.014, 6.025], [4.393, 4.19, 7.052], [9.164, 0.213, 7.502], [5.529, 4.785, 5.994], [4.461, 1.415, 10.171], [5.599, 0.946, 6.208], [9.341, 0.075, 5.885], [2.007, 6.815, 12.491], [7.541, 5.536, 7.564], [2.897, 3.779, 6.447], [7.689, 6.763, 14.699], [0.413, 10.182, 5.623], [8.28, 0.438, 8.823], [3.217, 3.531, 10.934], [4.138, 5.215, 8.285], [7.196, 8.347, 6.011], [3.268, 7.624, 8.561], [7.583, 8.193, 11.87], [8.817, 9.574, 15.563], [0.904, 1.828, 12.427], [0.945, 6.662, 11.234], [4.452, 6.102, 13.416], [1.435, 9.415, 7.863], [3.192, 10.084, 5.974], [8.231, 4.339, 5.322], [9.91, 1.129, 12.412], [5.116, 2.912, 7.748], [6.744, 0.899, 8.538], [8.383, 6.772, 9.754], [7.1, 5.345, 6.004], [7.702, 2.66, 7.049], [7.386, 6.855, 8.507], [2.931, 9.759, 10.098], [7.171, 6.848, 5.324], [1.736, 3.709, 10.259], [4.307, 6.538, 9.18], [4.511, 2.609, 11.269], [0.883, 2.524, 10.935], [4.412, 10.36, 9.78], [8.376, 6.819, 11.372], [7.159, 9.539, 11.039], [1.708, 10.411, 6.606], [7.702, 8.119, 7.541], [9.097, 1.572, 5.234], [4.324, 1.666, 16.907], [0.98, 3.045, 13.497], [4.488, 10.1, 8.204], [6.295, 1.896, 7.346], [1.147, 7.824, 10.096], [4.729, 1.824, 12.71], [5.653, 8.899, 6.029], [4.717, 10.113, 6.594], [10.487, 3.394, 6.536], [8.603, 4.274, 18.077], [3.718, 6.912, 12.261], [1.146, 5.186, 10.604], [4.598, 6.018, 22.766], [1.492, 5.942, 18.988], [6.499, 4.375, 18.356], [6.037, 9.522, 21.24], [7.214, 8.625, 15.053], [3.321, 7.402, 17.135], [1.986, 0.714, 12.718], [9.905, 2.841, 17.579], [1.983, 7.87, 18.561], [5.589, 0.644, 17.186], [6.277, 2.5, 19.098], [6.297, 6.176, 19.139], [2.156, 6.02, 22.715], [0.786, 2.521, 21.234], [9.849, 9.52, 22.766], [4.922, 0.771, 20.948], [0.796, 8.256, 16.905], [8.618, 5.611, 16.062], [8.509, 9.533, 18.62], [10.171, 7.771, 20.952], [7.082, 0.676, 18.645], [4.923, 7.77, 20.953], [0.534, 0.872, 17.159], [10.172, 4.271, 20.95], [9.915, 9.709, 17.226], [2.156, 2.521, 22.708], [3.196, 0.573, 16.472], [8.703, 4.269, 22.343], [6.04, 2.52, 21.244], [4.264, 9.206, 16.787], [9.849, 6.02, 22.766], [7.256, 7.886, 18.593], [3.273, 9.541, 18.541], [4.922, 4.269, 20.952], [2.198, 0.768, 20.752], [6.701, 4.868, 16.431], [0.788, 6.021, 21.24], [2.156, 9.524, 22.713], [3.45, 4.268, 22.34], [7.407, 2.523, 22.722], [7.45, 4.266, 20.759], [4.361, 4.605, 17.903], [2.547, 4.19, 18.568], [2.039, 0.723, 18.502], [7.45, 0.776, 20.759], [8.528, 1.384, 17.5], [7.449, 7.77, 20.758], [4.597, 9.52, 22.764], [3.45, 0.769, 22.338], [6.172, 8.341, 16.744], [6.037, 6.019, 21.242], [3.36, 8.895, 15.044], [3.451, 7.769, 22.342], [7.407, 9.524, 22.713], [6.054, 9.46, 19.164], [2.2, 4.272, 20.754], [0.802, 9.563, 19.106], [8.702, 7.77, 22.342], [9.851, 2.519, 22.763], [10.171, 0.77, 20.948], [7.479, 0.402, 11.918], [4.015, 8.463, 12.308], [4.598, 2.518, 22.766], [0.968, 2.534, 19.138], [2.644, 5.214, 15.219], [0.926, 4.199, 15.072], [7.407, 6.021, 22.715], [3.536, 2.211, 18.259], [5.952, 10.089, 14.361], [2.2, 7.77, 20.758], [0.787, 9.52, 21.238], [8.703, 0.77, 22.343], [4.848, 4.914, 15.187], [1.317, 3.716, 17.006], [6.362, 3.944, 13.718], [1.928, 7.253, 15.229], [3.739, 10.213, 13.347], [6.34, 1.762, 14.184], [9.527, 3.615, 15.735], [0.003, 5.972, 15.134], [8.618, 7.106, 17.366], [8.042, 2.898, 12.147]]}, "structure_after_r2SCAN": {"cell_angstrom": [10.5, 10.5, 28.0], "elements": "Si O O O O O O O O O Si O Si O O Si Si Si O O O O Si O O O O O Si O O Si O O O Si Si O O O O O O O O Si O Si O O Si Si Si O Si Si Si Si O O Si O O Si O O O Si O O Si O O O Hf Hf Hf O O Hf Hf O O O O Hf O O O Hf O O Hf O O O Hf O O Hf Hf Hf O Hf O O O O Hf O Hf O O O Hf Hf O O O O Hf O Hf O Hf O O O O Hf O O O O O O O Hf O O O O Hf Hf Dy O O Dy Gd Gd O O O O", "tags": "1011111110001011000010010010010011111100010010001011111110001100110001112112111111112222111212121212212112212222211121222121221212221121112112221111111111", "positions_angstrom": [[6.836, 4.068, 12.179], [1.604, 3.578, 8.643], [8.884, 1.524, 9.85], [5.676, 3.665, 11.097], [7.458, 5.549, 11.868], [8.076, 9.582, 9.71], [3.969, 2.649, 15.552], [3.865, 6.376, 10.642], [5.523, 9.609, 10.628], [5.848, 6.997, 9.006], [1.526, 3.075, 7.11], [8.261, 9.441, 5.379], [8.522, 1.605, 11.443], [1.726, 1.472, 7.045], [9.873, 6.918, 11.815], [2.165, 8.636, 9.102], [8.939, 3.014, 6.025], [4.393, 4.19, 7.052], [9.164, 0.213, 7.502], [5.529, 4.785, 5.994], [4.349, 1.427, 10.184], [5.599, 0.946, 6.208], [9.341, 0.075, 5.885], [1.987, 7.029, 12.322], [7.541, 5.536, 7.564], [2.897, 3.779, 6.447], [6.934, 6.596, 14.242], [0.413, 10.182, 5.623], [8.28, 0.438, 8.823], [3.092, 3.568, 10.906], [4.138, 5.215, 8.285], [7.196, 8.347, 6.011], [3.283, 7.647, 8.452], [7.498, 8.249, 11.886], [8.024, 9.228, 15.064], [0.73, 1.747, 12.274], [0.856, 6.704, 11.142], [4.121, 5.515, 13.198], [1.435, 9.415, 7.863], [3.192, 10.084, 5.974], [8.231, 4.339, 5.322], [9.721, 1.13, 12.379], [5.116, 2.912, 7.748], [6.744, 0.899, 8.538], [8.346, 6.798, 9.776], [7.1, 5.345, 6.004], [7.702, 2.66, 7.049], [7.386, 6.855, 8.507], [2.982, 9.621, 10.171], [7.171, 6.848, 5.324], [1.624, 3.713, 10.254], [4.301, 6.563, 9.12], [4.392, 2.668, 11.297], [0.728, 2.511, 10.822], [4.39, 10.392, 9.763], [8.288, 6.831, 11.398], [7.104, 9.587, 11.0], [1.708, 10.411, 6.606], [7.702, 8.119, 7.541], [9.097, 1.572, 5.234], [3.34, 1.638, 16.646], [0.862, 2.928, 13.365], [4.488, 10.1, 8.204], [6.295, 1.896, 7.346], [1.078, 7.795, 9.955], [4.437, 1.907, 12.717], [5.653, 8.899, 6.029], [4.717, 10.113, 6.594], [10.487, 3.394, 6.536], [8.033, 3.897, 17.868], [3.738, 6.74, 12.233], [1.014, 5.179, 10.64], [3.614, 5.85, 22.204], [0.612, 5.819, 18.444], [6.1, 4.145, 18.071], [5.053, 9.353, 20.678], [6.387, 8.485, 14.371], [2.648, 7.352, 16.683], [1.743, 0.541, 12.354], [9.111, 2.547, 16.935], [1.225, 7.715, 18.047], [4.618, 0.563, 16.742], [5.378, 2.353, 18.582], [5.502, 5.982, 18.593], [1.173, 5.852, 22.153], [-0.197, 2.352, 20.672], [8.865, 9.352, 22.204], [3.938, 0.603, 20.386], [0.128, 8.073, 16.375], [7.944, 5.537, 15.543], [7.545, 9.464, 18.009], [9.187, 7.602, 20.39], [6.174, 0.52, 18.084], [3.94, 7.601, 20.391], [-0.599, 0.575, 16.658], [9.189, 4.103, 20.388], [9.055, 9.253, 16.722], [1.173, 2.352, 22.146], [2.188, 0.59, 16.19], [7.719, 4.1, 21.781], [5.056, 2.352, 20.682], [3.514, 9.172, 16.441], [8.865, 5.851, 22.204], [6.365, 7.716, 17.999], [2.372, 9.451, 18.119], [3.939, 4.101, 20.39], [1.214, 0.6, 20.19], [6.124, 4.732, 16.192], [-0.196, 5.853, 20.678], [1.173, 9.356, 22.151], [2.466, 4.1, 21.778], [6.424, 2.355, 22.16], [6.467, 4.097, 20.197], [3.346, 4.608, 17.419], [1.669, 4.08, 18.107], [1.042, 0.55, 17.987], [6.466, 0.607, 20.197], [7.258, 1.536, 16.744], [6.466, 7.602, 20.196], [3.614, 9.351, 22.202], [2.467, 0.6, 21.776], [5.403, 8.206, 16.16], [5.053, 5.851, 20.68], [2.747, 9.002, 14.651], [2.468, 7.6, 21.779], [6.423, 9.355, 22.151], [5.105, 9.287, 18.556], [1.216, 4.103, 20.192], [-0.124, 9.322, 18.563], [7.718, 7.601, 21.78], [8.867, 2.35, 22.201], [9.187, 0.601, 20.386], [7.344, 0.491, 11.781], [4.555, 8.1, 12.664], [3.614, 2.349, 22.204], [-0.087, 2.242, 18.598], [1.895, 5.303, 14.921], [0.29, 4.196, 14.717], [6.424, 5.853, 22.153], [2.616, 2.104, 18.056], [5.494, 10.266, 14.102], [1.216, 7.601, 20.196], [-0.196, 9.352, 20.676], [7.719, 0.601, 21.78], [4.088, 4.865, 15.235], [0.584, 3.422, 16.517], [6.357, 3.781, 13.688], [1.28, 7.307, 14.703], [3.551, 10.174, 12.925], [5.916, 1.844, 14.645], [8.835, 3.583, 15.273], [-0.707, 5.952, 14.7], [7.949, 7.035, 16.944], [8.078, 3.076, 11.84]]}, "notes_on_the_results": {"known_limit": "Where our DFT code holds a lanthanide's 4f shell in the core, it uses pslibrary's PAW files with an added f projector. That projector was set by agreement with VASP, so a repeat in VASP isn't wholly independent. "}, "run_times": ["melt and quench of 2 cells with the learned potential PET-MAD, 64 runs (154 atoms): 1,922 to 4,210 s each on 4 vCPUs (AMD EPYC, Intel Xeon).", "r²SCAN relaxation in VASP, 128 runs (154 atoms): 624 to 10,352 s each on 16 vCPUs (AMD EPYC, Intel Xeon).", "HSE06 single point in VASP, 4 runs (154 atoms): 999 to 1,909 s each on 16 vCPUs (AMD EPYC, Intel Xeon)."]}